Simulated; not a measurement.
{"formula": "Al5C3N", "space_group": "P6_3mc", "property": "surface energy and band edges", "of": {"face": "(0 0 0 1)", "terminations": ["Al, with C at 0.30 Å beneath it as cut", "Al, with C at 0.40 Å beneath it as cut"]}, "method": {"name": "r²SCAN on a slab", "program": "dft"}, "notes": ["The cut breaks 21.3 Al–C (2.14 to 2.23 Å) bonds per nm², for the two new faces together.", "The slab's two sides differ, so its energy and stress are their means, and any pair of numbers is in the order of the terminations.", "The slab is bare and stoichiometric. A learned potential (PET-OMat) chose its cut.", "The remaining notes are on the crystal's structure and ground state.", "A real form can lie above another if it is made at high pressure or temperature. DFT can also misrank two forms, as r²SCAN puts rutile above anatase, and hcp Co above bcc.", "The gap in r²SCAN is typically 20 to 30% too narrow, by our tests."], "caution": "Some of these results are doubtful; see the notes after them.", "structure": {"cell": {"a": 3.289, "c": 21.682}, "sites": [["Al", "2a", 0, 0, 0], ["Al", "2a", 0, 0, 0.1883], ["Al", "2b", "1/3", "2/3", 0.0846], ["Al", "2b", "1/3", "2/3", 0.3028], ["Al", "2b", "1/3", "2/3", 0.8946], ["C", "2a", 0, 0, 0.0985], ["C", "2a", 0, 0, 0.3455], ["C", "2b", "1/3", "2/3", 0.9817], ["N", "2b", "1/3", "2/3", 0.218]], "relaxed_in": "r²SCAN", "starting_structure": "a measured one from the Crystallography Open Database", "slab": {"atoms": 36, "thickness_A": 43.4, "surface_cell": {"a": 3.29, "b": 3.29, "gamma": 120.0}}}, "values": {"mean_surface_energy_J_per_m2": null, "ionisation_energy_eV": null, "electron_affinity_eV": null}, "ground_state": {"method": "r²SCAN", "program": "dft", "energy_above_hull_meV_per_atom": 54, "magnetic_order": "none"}, "notes_on_the_results": {"notes": ["As cut, the slab has an electric field inside, from a polar cut or from charge that passes between its sides, and it wasn't relaxed. Another termination of this face needn't have one. Such a field tilts a slab's levels, and makes its energy depend on its thickness. So its figures are unreliable, and none is given as a value.", "The remaining notes are on the crystal's structure and ground state.", "Another structure of this formula, one from the Materials Project in space group P6_3/mmc, lies 8 meV per atom below the crystal."], "on_the_method": {"known_error": "None applies, since it gives no value."}}, "run_times": {"this_property": ["The learned potential PET-OMat, first guess at the structure, which DFT may not use (18 atoms): 12 s on 4 vCPUs (AMD EPYC).", "The learned potential PET-OMat, screening and relaxations of candidate slabs, 6 runs: from 10 s (at most 128 atoms) to 3.5 min (at most 128 atoms, 11 faces) on 16 vCPUs, summing to 12 min.", "r²SCAN single point, 6 runs: from 3 s (18 atoms, 98 k-points) to 66 s (72 atoms, 4 k-points, cell with vacuum) on 4 vCPUs, summing to 2.1 min.", "r²SCAN single point, 10 runs: from 7 s (18 atoms, 867 k-points) to 4.2 min (270 atoms, 3 k-points, cell with vacuum) on 16 vCPUs, summing to 15 min.", "r²SCAN relaxation in a fixed cell, 6 runs (cell with vacuum): from 51 s (72 atoms, 5 k-points, 5 steps) to 29 min (270 atoms, 2 k-points, 5 steps) on 16 vCPUs, summing to 45 min.", "r²SCAN single point with band energies, 3 runs (cell with vacuum): from 4.2 min (108 atoms, 7 k-points, bands at 16 k-points) to 23 min (270 atoms, 3 k-points, bands at 10 k-points) on 16 vCPUs, summing to 36 min.", "r²SCAN single point with band energies, 2 runs (18 atoms, bands at 1 k-point): 3 s (49 k-points) and 5 s (128 k-points) on 4 vCPUs (AMD EPYC).", "HSE06 single point, 3 runs: from 35 s (18 atoms, 128 k-points) to 50 min (126 atoms, 3 k-points, cell with vacuum) on 16 vCPUs (Intel Xeon), summing to 62 min.", "HSE06 single point (180 atoms, 2 k-points, cell with vacuum): 1.8 h on 32 vCPUs (Intel Xeon).", "Together these used 104 vCPU-hours.", "These runs were for 4 cuts of its faces together."]}}